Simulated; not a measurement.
{"formula": "Lu5Ni2In4", "space_group": "Pbam", "property": "Bader charges", "method": {"name": "r²SCAN, with Bader's analysis of the density", "program": "our DFT code", "known_error": "In our tests on over 100 crystals, our DFT code's and VASP's mean charges of an element differed by 0.01 e in the median, and by about 0.3 e at most, in perchlorates, where our DFT code's match a calculation with all the electrons."}, "notes": ["Sites are numbered by element in the order of the structure's list, and are given only where an element's atoms differ by 0.05 e or more.", "A Bader charge is not an oxidation state: in a salt it's usually smaller, and in an alloy it also counts how the atoms share the space.", "Our own script averages the atoms' charges, and gives any maximum of the density on a bond between two like atoms of a non-metal or metalloid to those atoms.", "Electrons between the atoms, as in an electride, count as an atom's unless the density has a maximum there."], "values": {"mean_charges_e": {"Lu": 1.41, "Ni": -1.42, "In": -1.05}, "charges_of_unlike_sites_e": {"Lu1": 1.31, "Lu2": 1.36, "Lu3": 1.51, "In1": -0.95, "In2": -1.16}, "mean_basin_volumes_Å3": {"Lu": 16.5, "Ni": 20.6, "In": 29.0}}, "structure": {"cell": {"a": 7.794, "b": 17.538, "c": 3.505}, "sites": [["Lu", "2a", 0, 0, 0], ["Lu", "4g", 0.1174, 0.4123, 0], ["Lu", "4g", 0.2474, 0.2212, 0], ["Ni", "4h", 0.029, 0.3041, 0.5], ["In", "4h", 0.0734, 0.848, 0.5], ["In", "4h", 0.2054, 0.5687, 0.5]], "relaxed_in": "r²SCAN", "starting_structure": "a calculated one from the Materials Project"}, "ground_state": {"method": "r²SCAN", "program": "our DFT code", "energy_above_hull_meV_per_atom": 0, "magnetic_order": "none"}, "run_times": {"this_property": ["Our DFT code, r²SCAN single point with Bader charges (22 atoms, 200 k-points): 60 s on 16 vCPUs (AMD EPYC)."]}}